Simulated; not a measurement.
{"series": "The hops that limit the travel of guests with a vacancy of Ag in fcc Ag", "what_changes": "the guest", "about": "These values are gathered from the members' own records, and the series may have further members that aren't given here. A pair of members is compared in the methods that have both. The methods disagree on it if two put it in opposite orders, each by more than any stated margin, and it's otherwise too close to tell if one is within that margin. Signs are counted likewise. A percentage is null where the mean size is within the margin. Agreement between methods doesn't show that they're right.", "quantities": [{"quantity": "the migration volume, in Å³", "methods_and_checks": ["Plane-wave PAW DFT, from supercells' stresses, with each method on its own lattice. This kind missed its check against measurements. The main methods missed five measured migration volumes, all small and four of them in metals, by 93% of their mean size on average, and one in its sign. PBEsol came within 15% on average of ten activation volumes of diffusion in Cu, Ag, Au and Al, but those are mostly the vacancy's formation. Five interstitials' anisotropies at rest in bcc metals came within 4% on average, though four were measured only as one range. No compound or saddle's anisotropy was checked. The k-mesh suits the barrier and the migration volume, in which its error mostly cancels, but is coarse for each state's own relaxation volume and dipole. "], "members": [{"member": "Al on a site of Ag paired with a vacancy of Ag", "note": "The atom that moves most is Ag.", "PBEsol": 2.3, "r²SCAN": 2.6, "RPBE": 3.1}, {"member": "Au on a site of Ag paired with a vacancy of Ag", "note": "The atom that moves most is Au.", "PBEsol": 3.0, "r²SCAN": 3.4, "RPBE": 4.4}, {"member": "Co on a site of Ag paired with a vacancy of Ag", "note": "The atom that moves most is Co.", "PBEsol": 3.6, "r²SCAN": 3.3, "RPBE": 3.9}, {"member": "Cr on a site of Ag paired with a vacancy of Ag", "note": "The atom that moves most is Cr.", "PBEsol": 2.9, "r²SCAN": 3.0, "RPBE": 3.3}, {"member": "Cu on a site of Ag paired with a vacancy of Ag", "note": "The atom that moves most is Cu.", "PBEsol": 3.0, "r²SCAN": 3.3, "RPBE": 4.0}, {"member": "Ga on a site of Ag paired with a vacancy of Ag", "note": "The atom that moves most is Ag.", "PBEsol": 2.3, "r²SCAN": 2.5, "RPBE": 3.1}, {"member": "In on a site of Ag paired with a vacancy of Ag", "note": "The atom that moves most is Ag.", "PBEsol": 2.9, "r²SCAN": 3.1, "RPBE": 3.7}, {"member": "Mg on a site of Ag paired with a vacancy of Ag", "note": "The atom that moves most is Ag.", "PBEsol": 3.1, "r²SCAN": 3.3, "RPBE": 3.9}, {"member": "Mn on a site of Ag paired with a vacancy of Ag", "note": "The atom that moves most is Ag.", "PBEsol": 3.1, "r²SCAN": 3.3, "RPBE": 3.9}, {"member": "Mo on a site of Ag paired with a vacancy of Ag", "note": "The atom that moves most is Mo.", "PBEsol": 2.9, "r²SCAN": 2.9, "RPBE": 3.2}, {"member": "Nb on a site of Ag paired with a vacancy of Ag", "note": "The atom that moves most is Nb.", "PBEsol": 1.8, "r²SCAN": 1.9, "RPBE": 1.7}, {"member": "Ni on a site of Ag paired with a vacancy of Ag", "note": "The atom that moves most is Ni.", "PBEsol": 3.2, "r²SCAN": 5.3, "RPBE": 4.2}, {"member": "Pd on a site of Ag paired with a vacancy of Ag", "note": "The atom that moves most is Pd.", "PBEsol": 2.9, "r²SCAN": 3.4, "RPBE": 4.1}, {"member": "Pt on a site of Ag paired with a vacancy of Ag", "note": "The atom that moves most is Pt.", "PBEsol": 2.8, "r²SCAN": 3.5, "RPBE": 4.3}, {"member": "Ru on a site of Ag paired with a vacancy of Ag", "note": "The atom that moves most is Ru.", "PBEsol": 3.6, "r²SCAN": 3.6, "RPBE": 4.8}, {"member": "Si on a site of Ag paired with a vacancy of Ag", "note": "The atom that moves most is Si.", "PBEsol": 2.8, "r²SCAN": 2.9, "RPBE": 3.3}, {"member": "Sn on a site of Ag paired with a vacancy of Ag", "note": "The atom that moves most is Ag.", "PBEsol": 2.9, "r²SCAN": 3.2, "RPBE": 3.9}, {"member": "Ti on a site of Ag paired with a vacancy of Ag", "note": "The atom that moves most is Ti.", "PBEsol": 2.2, "r²SCAN": 2.5, "RPBE": 2.1}, {"member": "Zn on a site of Ag paired with a vacancy of Ag", "note": "The atom that moves most is Ag.", "PBEsol": 2.2, "r²SCAN": 2.4, "RPBE": 3.1}, {"member": "Zr on a site of Ag paired with a vacancy of Ag", "note": "The atom that moves most is Zr.", "PBEsol": 0.6, "r²SCAN": 0.5, "RPBE": -0.2}, {"member": "a vacancy of Ag", "note": "The hop is a nearest neighbour's into the vacancy, and no other path was searched.", "PBEsol": 2.8, "r²SCAN": 3.0, "RPBE": 3.7}, {"member": "vanadium on a site of Ag paired with a vacancy of Ag", "note": "The atom that moves most is V.", "PBEsol": 2.5, "r²SCAN": 2.8, "RPBE": 2.5}], "agreement": {"margin": 0.7, "all methods": {"on_each_member's_sign": {"agree": 21, "disagree": 0, "too_close_to_tell": 1}, "on_each_pair's_order": {"agree": 58, "disagree": 0, "too_close_to_tell": 173}}, "r²SCAN against PBEsol": {"on_each_member's_sign": {"agree": 21, "disagree": 0, "too_close_to_tell": 1}, "on_each_pair's_order": {"agree": 58, "disagree": 0, "too_close_to_tell": 173}, "mean_difference": 0.286, "mean_absolute_difference_as_percent_of_the_mean_size": 12.0, "mean_absolute_difference_in_changes_between_members_as_percent_of_their_mean_size": null}, "RPBE against PBEsol": {"on_each_member's_sign": {"agree": 21, "disagree": 0, "too_close_to_tell": 1}, "on_each_pair's_order": {"agree": 64, "disagree": 0, "too_close_to_tell": 167}, "mean_difference": 0.664, "mean_absolute_difference_as_percent_of_the_mean_size": 27.9, "mean_absolute_difference_in_changes_between_members_as_percent_of_their_mean_size": null}}}]}